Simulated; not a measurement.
{"formula": "Nb4V2Si3C3", "space_group": "C2/c", "property": "orbital make-up of the electronic states", "method": {"name": "r²SCAN, with Löwdin's projections of the states", "program": "our DFT code", "known_error": "In our tests on 61 crystals, our DFT code and VASP agreed within 0.05 eV on a centre and 1 point on a share nine times in ten, but another choice of orbitals often changes a share by 10 to 60% of itself, and typically moves a centre by 0.1 eV, or by 0.3 for an early metal's d and 0.7 for a metal's p."}, "notes": ["Our DFT code projects the states on free atoms' orbitals, made orthogonal by Löwdin's method, and our own script averages over energy, so counts and shares are approximate.", "A shell's centre is the mean energy of the middle 80% of its filled states, over all its element's atoms, and its marks are the means around their 10% and 90% points. Its count includes its share of the bonds, so a formally empty shell has one too.", "Energies are from the Fermi level, and states are counted down to −17 eV. A shell may have gaps between its marks, so its centre is a mean and needn't be a level. Weight in a distant band can pull a mark far out, and the centre too.", "Densities of states are of both spins, and are converged to about 5%, except beside narrow peaks and in dips. Those at the Fermi level are averaged over about 0.1 eV, so beside a steep edge they take in its tail.", "The rest of the states lies in shells that aren't named, such as most elements' outer s, or in no orbital, as between the atoms. Most metals' empty p shells aren't projected on, so their neighbours' counts and shares take in part of that weight."], "caution": "The crystal's structure or ground state is in some doubt; see the notes after the results.", "values": {"filled_shells": {"Nb 4d": {"electrons_per_atom": 4.2, "centre_eV": -3.48, "lower_mark_eV": null, "upper_mark_eV": -0.6}, "V 3d": {"electrons_per_atom": 3.9, "centre_eV": -2.69, "lower_mark_eV": -6.5, "upper_mark_eV": -0.4}, "Si 3p": {"electrons_per_atom": 2.8, "centre_eV": -3.76, "lower_mark_eV": null, "upper_mark_eV": -1.5}, "C 2p": {"electrons_per_atom": 3.2, "centre_eV": -4.62, "lower_mark_eV": -6.0, "upper_mark_eV": -3.1}}, "states_at_the_fermi_level_per_eV_per_atom": 0.45, "mean_states_per_eV_per_atom_in_ranges_from_the_fermi_level": {"−1.5 to 0 eV": 0.41, "−0.3 to 0 eV": 0.46, "0 to 0.3 eV": 0.48, "0 to 1.5 eV": 0.53}, "shares_at_the_fermi_level_percent": {"Nb 4d": 41, "V 3d": 39, "Si 3p": 11, "C 2p": 4, "the rest": 5}, "states_at_the_fermi_level_per_eV_per_atom_of_its_element": {"Nb 4d": 0.56, "V 3d": 1.05, "Si 3p": 0.2, "C 2p": 0.07}}, "structure": {"cell": {"a": 9.347, "b": 5.391, "c": 12.723, "beta": 104.16}, "sites": [["Nb", "8f", 0.1167, 0.082, 0.1007], ["Nb", "8f", 0.2157, 0.084, 0.3993], ["V", "8f", 0.0564, 0.4155, 0.9159], ["Si", "4e", 0, 0.8659, 0.25], ["Si", "8f", 0.1415, 0.4425, 0.2504], ["C", "4c", 0.25, 0.25, 0], ["C", "8f", 0.0816, 0.2554, 0.5]], "relaxed_in": "r²SCAN", "starting_structure": "a calculated one from the Open Quantum Materials Database"}, "ground_state": {"method": "r²SCAN", "program": "our DFT code", "energy_above_hull_meV_per_atom": 68, "magnetic_order": "antiferromagnetic", "kind_of_order_is_decided_in_this_method": false}, "notes_on_the_results": {"notes": ["Part of Nb 4d lies far down, among the s bands, which pull its lower mark down to −8.3 eV, so that isn't given as a value.", "Part of Si 3p lies far down, among the s bands, which pull its lower mark down to −7.8 eV, so that isn't given as a value.", "Within 1.5 eV of the Fermi level the density of states, per eV and atom and averaged over about 0.1 eV, is highest (0.75) at +1.45 eV. Within 1.5 eV of the Fermi level it is lowest (0.31) at the lower end of that range.", "The remaining notes are on the crystal's structure and ground state.", "The magnetic order is undecided, since the lowest states are too close to rank with confidence. DFT often gives a metal weak moments that the real one lacks, so this one's may not be real."]}, "run_times": {"this_property": ["Our DFT code, r²SCAN single point with density of states (48 atoms, 84 k-points, 546-point k-mesh for the density of states, spin-polarised): 13 min on 16 vCPUs (Intel Xeon)."]}}